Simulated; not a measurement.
{"formula": "Y4GeSiTe2", "space_group": "P2/m", "property": "relaxed structure and formation energy", "method": {"name": "r²SCAN+rVV10", "program": "dft"}, "notes": ["A learned potential took the relaxation's first steps, and DFT finished it. No distortion of lower symmetry was looked for, except any that an order of spins or orbitals brings, so the crystal may be unstable against one.", "The values with spin–orbit coupling rest on a further run, with no atom moved. All the others leave it out.", "The hull is built from a list of measured and predicted phases of these elements, in the same method. Most of those were relaxed by a learned potential and then loosely by DFT, which in a few left the potential's cell as it was.", "In our tests the cohesive energies of 22 transition metals missed by 0.4 eV per atom on average, and a compound carries its elements' errors in proportion.", "The states at the Fermi level are averaged over about 0.1 eV.", "A label such as Y1 counts that element's sites, in the structure's order.", "Our list of phases has no other structure of this formula, so none was compared."], "structure": {"cell": {"a": 7.308, "b": 4.226, "c": 7.487, "beta": 109.02}, "sites": [["Y", "2m", 0.2609, 0, 0.7809], ["Y", "2n", 0.2402, 0.5, 0.2191], ["Ge", "1a", 0, 0, 0], ["Si", "1e", 0.5, 0.5, 0], ["Te", "1f", 0, 0.5, 0.5], ["Te", "1g", 0.5, 0, 0.5]], "relaxed_in": "r²SCAN+rVV10", "before_relaxation": {"source": "a calculated one from the Alexandria database", "space_group": "P2/m", "cell": {"a": 7.338, "b": 4.241, "c": 7.515, "beta": 108.99}, "sites": [["Y", "2m", 0.2618, 0, 0.7811], ["Y", "2n", 0.2408, 0.5, 0.2194], ["Ge", "1a", 0, 0, 0], ["Si", "1e", 0.5, 0.5, 0], ["Te", "1f", 0, 0.5, 0.5], ["Te", "1g", 0.5, 0, 0.5]]}}, "values": {"formation_energy_eV_per_atom": -1.37, "energy_above_hull_meV_per_atom": 8, "cohesive_energy_eV_per_atom": 5.28, "band_gap_eV": 0.0, "states_at_fermi_level_per_eV_per_atom": 0.11, "unenhanced_sommerfeld_coefficient_mJ_per_K2_per_mol_of_atoms": 0.27, "density_g_per_cm3": 5.4, "volume_Å3_per_atom": 27.33, "magnetic_order": "none", "formation_energy_with_spin_orbit_eV_per_atom": -1.366, "band_gap_with_spin_orbit_eV": 0.0, "states_at_fermi_level_with_spin_orbit_per_eV_per_atom": 0.11, "dimensions_of_bonding": 3, "is_polar": false, "nearest_neighbours_Å": {"Y–Ge": 2.89, "Y–Si": 2.89, "Y–Te": 3.14}, "neighbours": {"Y1": "2 Si at 2.89 Å, 1 Ge at 2.89 Å and 3 Te (1 at 3.14 and 2 at 3.15 Å)", "Y2": "1 Si at 2.89 Å, 2 Ge at 2.89 Å and 3 Te at 3.15 Å", "Ge": "6 Y at 2.89 Å [octahedron, angles 86 to 94°]", "Si": "6 Y at 2.89 Å [octahedron, angles 86 to 94°]", "Te1": "6 Y at 3.15 Å [TeY₆ octahedron, angles 84 to 96°]", "Te2": "6 Y (2 at 3.14 and 4 at 3.15 Å) [TeY₆ octahedron, angles 84 to 96°]"}, "shortest_distances_of_other_pairs_Å": {"Y–Y": 3.94}, "lowest_mixture_of_other_formulas": [{"formula": "Y2GeTe", "space_group": "R-3m", "share_of_atoms": 0.5, "formation_energy_eV_per_atom": -1.43, "structure_is_from": "Alexandria"}, {"formula": "Y3SiTe2", "space_group": "Fddd", "share_of_atoms": 0.375, "formation_energy_eV_per_atom": -1.46, "structure_is_by_analogy": true}, {"formula": "YSi", "space_group": "Cmcm", "share_of_atoms": 0.125, "formation_energy_eV_per_atom": -0.925, "structure_is_from": "the Materials Project"}], "energy_above_that_mixture_meV_per_atom": 8}, "notes_on_the_results": {"notes": ["Through its 3 Te, each Y shares edges with 3 Y, and corners with 9 Y (Y–Te–Y 84 to 180°). That count leaves out Ge and Si.", "The formation energy is relative to hcp Y (ferromagnetic in r²SCAN+rVV10, unlike the real metal; the moments lower that metal by about 40 meV per Y atom), diamond Ge, diamond Si and trigonal Te.", "No lower state came from starting with parallel spins.", "Its electrons could fill whole bands, but these overlap the next by at least 0.73 eV."], "on_the_method": {"known_error": "On compounds with a large volume per atom in our tests, it missed measured formation enthalpies by 0.06 eV per atom and volumes by 1.7% on average. Its competing phases and elements may have used any of our builds. Put on one zero, their energies agreed within 0.13 meV per atom in nine of ten, but about one magnetic run in fifty ended in another state."}}, "run_times": {"relaxation_and_ground_state": ["The learned potential PET-MAD, first guess at the structure, which DFT may not use (8 atoms): 10 s on 4 vCPUs (AMD EPYC).", "r²SCAN+rVV10 single point, 2 runs (8 atoms): 6 s (48 k-points, spin-polarised) and 17 s (144 k-points, light settings) on 4 vCPUs.", "r²SCAN+rVV10 single point, 3 runs (8 atoms): from 7 s (384 k-points) to 12 s (144 k-points, spin-polarised, light settings) on 16 vCPUs, summing to 29 s.", "r²SCAN+rVV10 relaxation (8 atoms, 168 k-points, 5 steps): 17 s on 16 vCPUs (Intel Xeon).", "r²SCAN+rVV10 single point with band energies (8 atoms, 224 k-points, bands at 311 k-points): 13 s on 16 vCPUs (Intel Xeon).", "r²SCAN+rVV10 single point with density of states (8 atoms, 96 k-points, 768-point k-mesh for the density of states): 11 s on 16 vCPUs (Intel Xeon).", "r²SCAN+rVV10+SOC single point with density of states (8 atoms, 96 k-points, 768-point k-mesh for the density of states): 38 s on 16 vCPUs (Intel Xeon).", "Together these used 31 vCPU-minutes."]}}